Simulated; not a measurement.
{"formula": "In3CrZr3S8", "space_group": "P2_1/m", "property": "orbital make-up of the electronic states", "method": {"name": "r²SCAN, with Löwdin's projections of the states", "program": "our DFT code", "known_error": "In our tests on 61 crystals, our DFT code and VASP agreed within 0.05 eV on a centre and 1 point on a share nine times in ten, but another choice of orbitals often changes a share by 10 to 60% of itself, and typically moves a centre by 0.1 eV, or by 0.3 for an early metal's d and 0.7 for a metal's p."}, "notes": ["Our DFT code projects the states on free atoms' orbitals, made orthogonal by Löwdin's method, and our own script averages over energy, so counts and shares are approximate.", "A shell's centre is the mean energy of the middle 80% of its filled states, over all its element's atoms, and its marks are the means around their 10% and 90% points. Its count includes its share of the bonds, so a formally empty shell has one too.", "Energies are from the Fermi level, and states are counted down to −17 eV. A shell may have gaps between its marks, so its centre is a mean and needn't be a level. Weight in a distant band can pull a mark far out, and the centre too.", "Densities of states are of both spins, and are converged to about 5%, except beside narrow peaks and in dips. Those at the Fermi level are averaged over about 0.1 eV, so beside a steep edge they take in its tail.", "The rest of the states lies in shells that aren't named, such as most elements' outer s, or in no orbital, as between the atoms. Most metals' empty p shells aren't projected on, so their neighbours' counts and shares take in part of that weight.", "These states are calculated without spin–orbit coupling, which would split In 5p.", "The remaining notes are on the crystal's structure and ground state.", "Without a U, r²SCAN can turn an insulating sulfide or selenide with moments into a metal, as r²SCAN did GaV₄S₈ in our tests, though most such metals had no gap in HSE06 either.", "r²SCAN can give a metal moments that are too large, or that the real one lacks, and can choose the wrong order."], "caution": "The crystal's structure or ground state is in some doubt; see the notes after the results.", "values": {"filled_shells": {"In 5s": {"electrons_per_atom": 1.7, "centre_eV": -4.45, "lower_mark_eV": -7.1, "upper_mark_eV": -2.1}, "In 5p": {"electrons_per_atom": 1.0, "centre_eV": null, "lower_mark_eV": null, "upper_mark_eV": -0.7}, "Cr 3d": {"electrons_per_atom": 4.7, "centre_eV": -3.43, "lower_mark_eV": -6.1, "upper_mark_eV": -1.9}, "Zr 4d": {"electrons_per_atom": 2.7, "centre_eV": null, "lower_mark_eV": null, "upper_mark_eV": -0.8}, "S 3p": {"electrons_per_atom": 4.6, "centre_eV": -4.17, "lower_mark_eV": -5.9, "upper_mark_eV": -2.4}}, "states_at_the_fermi_level_per_eV_per_atom": 0.45, "mean_states_per_eV_per_atom_in_ranges_from_the_fermi_level": {"−1.5 to 0 eV": 0.091, "−0.3 to 0 eV": 0.34, "0 to 0.3 eV": 0.63, "0 to 1.5 eV": 0.66}, "shares_at_the_fermi_level_percent": {"Zr 4d": 42, "In 5p": 24, "S 3p": 12, "Cr 3d": 12, "In 5s": 2, "the rest": 8}, "states_at_the_fermi_level_per_eV_per_atom_of_its_element": {"In 5s": 0.046, "In 5p": 0.54, "Cr 3d": 0.82, "Zr 4d": 0.95, "S 3p": 0.1}}, "structure": {"cell": {"a": 9.024, "b": 7.205, "c": 11.438, "beta": 105.65}, "sites": [["In", "2a", 0, 0, 0], ["In", "2d", 0.5, 0, 0.5], ["In", "2e", 0.2101, 0.25, 0.2403], ["Cr", "2e", 0.7493, 0.25, 0.2505], ["Zr", "2b", 0.5, 0, 0], ["Zr", "2c", 0, 0, 0.5], ["Zr", "2e", 0.2493, 0.25, 0.7441], ["S", "2e", 0.2105, 0.25, 0.5136], ["S", "2e", 0.2932, 0.25, 0.9774], ["S", "2e", 0.7106, 0.25, 0.0284], ["S", "2e", 0.7882, 0.25, 0.4722], ["S", "4f", 0.0502, 0.5109, 0.7331], ["S", "4f", 0.45, 0.5113, 0.7668]], "relaxed_in": "r²SCAN", "starting_structure": "a calculated one from the Alexandria database"}, "ground_state": {"method": "r²SCAN", "program": "our DFT code", "energy_above_hull_meV_per_atom": 73, "magnetic_order": "antiferromagnetic", "kind_of_order_is_decided_in_this_method": false}, "notes_on_the_results": {"notes": ["Part of In 5p lies far down, among the s bands, which pull its lower mark down to −13.8 eV, and can pull its centre too, which comes out at −5.45 eV, so neither is given as a value.", "Part of Zr 4d lies far down, among the s bands, which pull its lower mark down to −11.0 eV, and can pull its centre too, which comes out at −4.45 eV, so neither is given as a value.", "Within 1.5 eV of the Fermi level the density of states, per eV and atom and averaged over about 0.1 eV, is highest (0.76) at +0.75 eV. Unaveraged, it is under 0.002, as in a gap or a very light band, from about −1.43 to −0.68 eV.", "The remaining notes are on the crystal's structure and ground state.", "The crystal's relaxation began in space group R-3m with 15 atoms in the primitive cell, and didn't keep that symmetry.", "The magnetic order is undecided, since the lowest states are too close to rank with confidence.", "Against the structure on which the magnetic orders were first compared, the lowest one's relaxation strains the crystal by up to 1.5% and shifts atoms by up to 0.34 Å.", "The ground state's Fermi level lies about 0.7 eV above a gap of about 0.7 eV, with 8 electrons between them for every 60 atoms."]}, "run_times": {"this_property": ["Our DFT code, r²SCAN single point with density of states (60 atoms, 60 k-points, 216-point k-mesh for the density of states, spin-polarised): 25 min on 16 vCPUs (AMD EPYC)."]}}